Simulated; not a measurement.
{"formula": "Ti4Zn2In3", "space_group": "C2/m", "property": "relaxed structure and formation energy", "method": {"name": "r²SCAN", "program": "dft", "known_error": "On alloys and other crystals with few anions or none in our tests, it missed measured formation enthalpies by 0.05 eV per atom and volumes by 1.5% on average. Its competing phases and elements may have used any of our builds. Put on one zero, their energies agreed within 0.13 meV per atom in nine of ten, but about one magnetic run in fifty ended in another state."}, "notes": ["A learned potential took the relaxation's first steps, and DFT finished it. No distortion of lower symmetry was looked for, except any that an order of spins or orbitals brings, so the crystal may be unstable against one.", "The hull is built from a list of measured and predicted phases of these elements, in the same method. Most of those were relaxed by a learned potential and then loosely by DFT, which in a few left the potential's cell as it was.", "In our tests the cohesive energies of 22 transition metals missed by 0.4 eV per atom on average, and a compound carries its elements' errors in proportion.", "The states at the Fermi level are averaged over about 0.1 eV.", "A label such as Ti1 counts that element's sites, in the structure's order.", "The formation energy is relative to ω-Ti (lower in r²SCAN than its usual form), hcp Zn and tetragonal In.", "Our list of phases has no other structure of this formula, so none was compared.", "r²SCAN can give a metal moments that are too large, or that the real one lacks, and can choose the wrong order."], "structure": {"cell": {"a": 9.555, "b": 4.02, "c": 8.894, "beta": 107.54}, "sites": [["Ti", "4i", 0.0195, 0, 0.6799], ["Ti", "4i", 0.3241, 0, 0.1123], ["Zn", "4i", 0.3486, 0, 0.7882], ["In", "2a", 0, 0, 0], ["In", "4i", 0.3269, 0, 0.441]], "relaxed_in": "r²SCAN", "before_relaxation": {"source": "a calculated one from the Alexandria database", "space_group": "C2/m", "cell": {"a": 9.413, "b": 4.025, "c": 9.001, "beta": 106.02}, "sites": [["Ti", "4i", 0.0148, 0, 0.68], ["Ti", "4i", 0.3239, 0, 0.1103], ["Zn", "4i", 0.3473, 0, 0.7907], ["In", "2a", 0, 0, 0], ["In", "4i", 0.3304, 0, 0.4392]]}}, "values": {"formation_energy_eV_per_atom": -0.16, "energy_above_hull_meV_per_atom": 118, "cohesive_energy_eV_per_atom": 3.37, "band_gap_eV": 0.0, "states_at_fermi_level_per_eV_per_atom": 0.41, "unenhanced_sommerfeld_coefficient_mJ_per_K2_per_mol_of_atoms": 0.96, "density_g_per_cm3": 6.8, "volume_Å3_per_atom": 18.1, "magnetic_order": "antiferromagnetic", "kind_of_order_is_decided_in_this_method": true, "net_moment_μB_per_formula_unit": 0.0, "dimensions_of_bonding": 3, "is_polar": false, "nearest_neighbours_Å": {"Ti–Ti": 2.83, "Zn–In": 2.84, "In–In": 2.87}, "neighbours": {"Ti1": "3 Ti (2 at 2.83 and 1 at 3.11 Å), 6 In at 2.88 to 3.16 Å and 3 Zn (2 at 2.93 and 1 at 3.00 Å) [cuboctahedron]", "Ti2": "4 Ti (2 at 2.83 and 2 at 2.89 Å), 4 Zn (2 at 2.90, 1 at 2.96 and 1 at 2.98 Å) and 4 In (1 at 2.92, 1 at 2.95 and 2 at 2.98 Å) [cuboctahedron]", "Zn": "5 In (2 at 2.84, 2 at 2.99 and 1 at 3.03 Å) and 7 Ti at 2.90 to 3.00 Å [cuboctahedron]", "In1": "4 Zn at 2.84 Å and 8 Ti (2 at 2.91, 2 at 2.95 and 4 at 2.98 Å) [cuboctahedron]", "In2": "3 In (2 at 2.87 and 1 at 3.16 Å), 6 Ti at 2.88 to 3.16 Å and 3 Zn (2 at 2.99 and 1 at 3.03 Å) [cuboctahedron]"}, "shortest_distances_of_other_pairs_Å": {"Zn–Zn": 4.0}, "lowest_mixture_of_other_formulas": [{"formula": "Ti2ZnIn", "space_group": "P4/mmm", "share_of_atoms": 0.727, "formation_energy_eV_per_atom": -0.283, "structure_is_from": "Alexandria"}, {"formula": "Ti2In5", "space_group": "P4/mbm", "share_of_atoms": 0.212, "formation_energy_eV_per_atom": -0.251, "structure_is_from": "the Materials Project"}, {"formula": "TiZn2", "space_group": "P6_3/mmc", "share_of_atoms": 0.061, "formation_energy_eV_per_atom": -0.29, "structure_is_from": "the Materials Project"}], "energy_above_that_mixture_meV_per_atom": 118}, "run_times": {"relaxation_and_ground_state": ["The learned potential PET-MAD, first guess at the structure, which DFT may not use (9 atoms): 9 s on 4 vCPUs (AMD EPYC).", "r²SCAN single point, 2 runs (9 atoms): 13 s (288 k-points, light settings) and 18 s (60 k-points, spin-polarised) on 4 vCPUs.", "r²SCAN single point, 33 runs (spin-polarised): from 8 s (18 atoms, 144 k-points, light settings) to 66 s (9 atoms, 576 k-points) on 16 vCPUs, summing to 12 min.", "r²SCAN relaxation, 3 runs (spin-polarised): from 22 s (9 atoms, 240 k-points, 7 steps) to 64 s (18 atoms, 120 k-points, 6 steps) on 16 vCPUs (AMD EPYC), summing to 2.1 min.", "r²SCAN single point with band energies (18 atoms, 288 k-points, bands at 204 k-points, spin-polarised): 56 s on 16 vCPUs (AMD EPYC).", "Together these used 4.0 vCPU-hours."]}}